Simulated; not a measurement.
{"formula": "Nb6FeRh", "space_group": "I4/mmm", "property": "orbital make-up of the electronic states", "method": {"name": "r²SCAN, with Löwdin's projections of the states", "program": "our DFT code", "known_error": "In our tests on 61 crystals, our DFT code and VASP agreed within 0.05 eV on a centre and 1 point on a share nine times in ten, but another choice of orbitals often changes a share by 10 to 60% of itself, and typically moves a centre by 0.1 eV, or by 0.3 for an early metal's d and 0.7 for a metal's p."}, "notes": ["Our DFT code projects the states on free atoms' orbitals, made orthogonal by Löwdin's method, and our own script averages over energy, so counts and shares are approximate.", "A shell's centre is the mean energy of the middle 80% of its filled states, over all its element's atoms, and its marks are the means around their 10% and 90% points. Its count includes its share of the bonds, so a formally empty shell has one too.", "Energies are from the Fermi level, and states are counted down to −12 eV, or −17 for Nb 4d. A shell may have gaps between its marks, so its centre is a mean and needn't be a level. Weight in a distant band can pull a mark far out, and the centre too.", "Densities of states are of both spins, and are converged to about 5%, except beside narrow peaks and in dips. Those at the Fermi level are averaged over about 0.1 eV, so beside a steep edge they take in its tail.", "The rest of the states lies in shells that aren't named, such as most elements' outer s, or in no orbital, as between the atoms. Most metals' empty p shells aren't projected on, so their neighbours' counts and shares take in part of that weight.", "The remaining notes are on the crystal's structure and ground state.", "r²SCAN puts the magnetic metals Cr, Fe and Co too low in energy beside many of their compounds, so one that has been made can seem unstable, most of all where that element is among its competing phases.", "r²SCAN can give a metal moments that are too large, or that the real one lacks, and can choose the wrong order."], "values": {"filled_shells": {"Nb 4d": {"electrons_per_atom": 4.2, "centre_eV": -2.14, "lower_mark_eV": -4.1, "upper_mark_eV": -0.6}, "Fe 3d": {"electrons_per_atom": 6.7, "centre_eV": -2.41, "lower_mark_eV": -3.9, "upper_mark_eV": -0.7}, "Rh 4d": {"electrons_per_atom": 8.1, "centre_eV": -3.48, "lower_mark_eV": -4.5, "upper_mark_eV": -1.5}}, "states_at_the_fermi_level_per_eV_per_atom": 0.83, "mean_states_per_eV_per_atom_in_ranges_from_the_fermi_level": {"−1.5 to 0 eV": 1.1, "−0.3 to 0 eV": 0.68, "0 to 0.3 eV": 1.07, "0 to 1.5 eV": 0.9}, "shares_at_the_fermi_level_percent": {"Nb 4d": 68, "Fe 3d": 11, "Rh 4d": 8, "the rest": 12}, "states_at_the_fermi_level_per_eV_per_atom_of_its_element": {"Nb 4d": 0.75, "Fe 3d": 0.76, "Rh 4d": 0.52}}, "structure": {"cell": {"a": 4.6, "c": 12.673}, "sites": [["Nb", "4e", 0, 0, 0.2481], ["Nb", "8g", 0, 0.5, 0.1223], ["Fe", "2a", 0, 0, 0], ["Rh", "2b", 0, 0, 0.5]], "relaxed_in": "r²SCAN", "starting_structure": "a calculated one from the Alexandria database"}, "ground_state": {"method": "r²SCAN", "program": "our DFT code", "energy_above_hull_meV_per_atom": 86, "magnetic_order": "antiferromagnetic"}, "notes_on_the_results": {"notes": ["Within 1.5 eV of the Fermi level the density of states, per eV and atom and averaged over about 0.1 eV, is highest (1.52) at −1.00 eV. Within 1.5 eV of the Fermi level it is lowest (0.60) at −0.30 eV."]}, "run_times": {"this_property": ["Our DFT code, r²SCAN single point with density of states (16 atoms, 192 k-points, 1,176-point k-mesh for the density of states, spin-polarised): 81 s on 16 vCPUs (Intel Xeon)."]}}